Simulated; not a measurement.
{"formula": "Sr4Sn4O11", "space_group": "Pm", "property": "band gap under pressure", "method": {"name": "r²SCAN, from cells of slightly less and more volume with the shape and atoms relaxed, at 0 K", "program": "dft", "known_error": "In our tests of r²SCAN on nine mostly stiff crystals without moments, the gap's dE/d ln V was on average 1.0 eV from the measured one and its dE/dP 7 meV per GPa, though a soft crystal's error per GPa can be many times that."}, "notes": ["The slopes leave out spin–orbit coupling, which can change them.", "The remaining notes are on the crystal's structure and ground state.", "The gap of an oxide of Zn, Cd, In or tetravalent Sn in r²SCAN is often half the real one."], "values": {"gap_slope_with_pressure_meV_per_GPa": 63.2, "gap_slope_with_log_volume_eV": -8.22, "least_direct_gap_slope_with_log_volume_eV": -7.31, "hydrostatic_bulk_modulus_GPa": 130}, "structure": {"cell": {"a": 5.796, "b": 7.876, "c": 5.824, "beta": 90.27}, "sites": [["Sr", "1a", 0, 0, 0], ["Sr", "1a", 0.4947, 0, 0.5038], ["Sr", "1b", 0.5007, 0.5, 0.5618], ["Sr", "1b", 0.9846, 0.5, 0.0569], ["Sn", "2c", 0.4938, 0.2506, 0.0311], ["Sn", "2c", 0.997, 0.26, 0.5311], ["O", "1a", 0.5684, 0, 0.0539], ["O", "1a", 0.9301, 0, 0.5417], ["O", "1b", 0.4169, 0.5, 0.0055], ["O", "2c", 0.2144, 0.2208, 0.2479], ["O", "2c", 0.2789, 0.213, 0.7504], ["O", "2c", 0.7117, 0.2925, 0.3091], ["O", "2c", 0.772, 0.2866, 0.8119]], "relaxed_in": "r²SCAN", "starting_structure": "a calculated one from the Open Quantum Materials Database"}, "ground_state": {"method": "r²SCAN", "program": "dft", "energy_above_hull_meV_per_atom": 84, "band_gap_eV": 0.3, "band_gap_with_spin_orbit_eV": 0.3, "magnetic_order": "none"}, "notes_on_the_results": {"notes": ["With 1% less and more volume (steps of 0.01 in ln V), and the shape and atoms relaxed, the pressure changes by +1.33 and −1.27 GPa, which is a bulk modulus of 130 GPa. Each 1% of volume changes a by 0.25%, b by 0.43% and c by 0.32%, and the angles too.", "The r²SCAN gap changes by +83 meV when squeezed and by −81 meV when stretched, so dE/d ln V is −8.22 eV and dE/dP is 63.2 meV per GPa.", "The least direct gap changes by +74 meV when squeezed and by −72 meV when stretched, so its dE/d ln V is −7.31 eV and its dE/dP is 56.2 meV per GPa."]}, "run_times": {"this_property": ["r²SCAN relaxation in a fixed cell, 7 runs (19 atoms, 150 k-points): from 19 s (1 step) to 45 s (5 steps) on 16 vCPUs (AMD EPYC), summing to 3.6 min.", "r²SCAN single point with band energies, 3 runs (19 atoms, 96 k-points, bands at 60 k-points): 17 to 18 s each on 16 vCPUs (AMD EPYC), summing to 53 s.", "Together these used 72 vCPU-minutes."]}}